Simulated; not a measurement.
{"series": "N at the asymmetric 52.2° boundary (3 -4 0)/(2 -11 10) (Σ75) of Cu (fcc)", "what_changes": "the coverage", "about": "These values are gathered from the members' own records, and the series may have further members that aren't given here. A pair of members is compared in the methods that have both. The methods disagree on it if two put it in opposite orders, each by more than any stated margin, and it's otherwise too close to tell if one is within that margin. Signs are counted likewise. A percentage is null where the mean size is within the margin. Agreement between methods doesn't show that they're right.", "quantities": [{"quantity": "the added specific resistance at 300 K, in fΩ m²", "methods_and_checks": ["Plane-wave DFT, of one flat boundary in a small repeat, which r²SCAN relaxed from learned potentials' proposals. Clean, it has about 0.2 fΩ m² in r²SCAN. A resistance is from the Landauer transmission, and leaves out the perfect crystals' ballistic one. We found no usable measurement of what a known amount of an impurity adds to a boundary's resistance. On elemental metals' clean boundaries this method missed its lab check, as in earlier studies, since real polycrystals resisted up to several times as much. These energies haven't been compared with measurements."], "members": [{"member": "2.09 per nm²", "r²SCAN": 0.212, "PBEsol": 0.207, "LAK": 0.215}, {"member": "4.17 per nm²", "note": "The host has changed its form, which the added resistance includes. With the guests taken out again, r²SCAN relaxes it to 0.19 eV a repeat above the clean form, where it has 0.193 fΩ m² against the clean form's 0.196. ", "r²SCAN": 0.512, "PBEsol": 0.492, "LAK": 0.528}, {"member": "8.34 per nm²", "note": "The host has changed its form, which the added resistance includes. With the guests taken out again, r²SCAN relaxes it to 2.22 eV a repeat above the clean form, where it has 0.252 fΩ m² against the clean form's 0.196. Fewer than two of the independent searches ended on a form that r²SCAN puts within 0.03 J/m² of this one, so a lower one may well exist. ", "r²SCAN": 0.876, "PBEsol": 0.842, "LAK": 0.905}], "agreement": {"margin": 0.003, "all methods": {"on_each_member's_sign": {"agree": 3, "disagree": 0}, "on_each_pair's_order": {"agree": 3, "disagree": 0}}, "PBEsol against r²SCAN": {"on_each_member's_sign": {"agree": 3, "disagree": 0}, "on_each_pair's_order": {"agree": 3, "disagree": 0}, "mean_difference": -0.0197, "mean_absolute_difference_as_percent_of_the_mean_size": 3.7, "mean_absolute_difference_in_changes_between_members_as_percent_of_their_mean_size": 4.4}, "LAK against r²SCAN": {"on_each_member's_sign": {"agree": 3, "disagree": 0}, "on_each_pair's_order": {"agree": 3, "disagree": 0}, "mean_difference": 0.016, "mean_absolute_difference_as_percent_of_the_mean_size": 3.0, "mean_absolute_difference_in_changes_between_members_as_percent_of_their_mean_size": 3.9}}}, {"quantity": "the segregation energy from the bulk, in eV for each guest, which favours the boundary if negative", "methods_and_checks": ["Plane-wave DFT, of one flat boundary in a small repeat, which r²SCAN relaxed from learned potentials' proposals. Clean, it has about 0.2 fΩ m² in r²SCAN. A resistance is from the Landauer transmission, and leaves out the perfect crystals' ballistic one. We found no usable measurement of what a known amount of an impurity adds to a boundary's resistance. On elemental metals' clean boundaries this method missed its lab check, as in earlier studies, since real polycrystals resisted up to several times as much. These energies haven't been compared with measurements."], "members": [{"member": "2.09 per nm²", "r²SCAN": -0.79, "PBEsol": -0.78, "RPBE": -0.58}, {"member": "4.17 per nm²", "note": "The host has changed its form, which the added resistance includes. With the guests taken out again, r²SCAN relaxes it to 0.19 eV a repeat above the clean form, where it has 0.193 fΩ m² against the clean form's 0.196. ", "r²SCAN": -0.8, "PBEsol": -0.77, "RPBE": -0.62}, {"member": "8.34 per nm²", "note": "The host has changed its form, which the added resistance includes. With the guests taken out again, r²SCAN relaxes it to 2.22 eV a repeat above the clean form, where it has 0.252 fΩ m² against the clean form's 0.196. Fewer than two of the independent searches ended on a form that r²SCAN puts within 0.03 J/m² of this one, so a lower one may well exist. ", "r²SCAN": -0.88, "PBEsol": -0.84, "RPBE": -0.87}], "agreement": {"margin": 0.1, "all methods": {"on_each_member's_sign": {"agree": 3, "disagree": 0}, "on_each_pair's_order": {"agree": 0, "disagree": 0, "too_close_to_tell": 3}}, "PBEsol against r²SCAN": {"on_each_member's_sign": {"agree": 3, "disagree": 0}, "on_each_pair's_order": {"agree": 0, "disagree": 0, "too_close_to_tell": 3}, "mean_difference": 0.0267, "mean_absolute_difference_as_percent_of_the_mean_size": 3.2, "mean_absolute_difference_in_changes_between_members_as_percent_of_their_mean_size": null}, "RPBE against r²SCAN": {"on_each_member's_sign": {"agree": 3, "disagree": 0}, "on_each_pair's_order": {"agree": 0, "disagree": 0, "too_close_to_tell": 3}, "mean_difference": 0.133, "mean_absolute_difference_as_percent_of_the_mean_size": 16.2, "mean_absolute_difference_in_changes_between_members_as_percent_of_their_mean_size": null}}}]}